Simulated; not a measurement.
{"formula": "SrMn2As2", "space_group": "I4/mmm", "property": "surface energy and band edges", "of": {"face": "(0 0 1)", "termination": "half a plane of Sr, with As at 1.77 Å beneath it as cut"}, "method": {"name": "r²SCAN on a slab, with HSE06 for the band edges that are marked so", "program": "dft", "known_error": "Magnets with a gap are untested, and on ten faces of other crystals ionisation energies were on average 0.8 eV too low in r²SCAN and 0.4 eV off in HSE06, and up to 1.7 and 1.1 too low."}, "notes": ["The slab was started in the crystal's magnetic order, and no other was tried at the face.", "The moments are sizes, for each element's outermost atoms, however deep those lie. Each is within a sphere whose radius is about 0.4 of its atom's shortest bond, so a change in that bond at the face changes the value by that alone.", "The cut leaves half of one plane on each side, and a face that ends in a whole plane can have very different values.", "The cut breaks 24.0 Sr–As (3.38 Å) bonds per nm², for the two new faces together.", "The slab's atoms weren't shaken in DFT, so any distortion that orders the orbitals at the face may have been missed. In our tests with a U on six faces whose ions have a choice of orbitals, shaking lowered two surface energies, by 12 and 23%.", "The slab is bare and stoichiometric. A learned potential (PET-OMat) chose its cut and starting positions, from which r²SCAN relaxed it, with its middle held. A reconstruction may have been missed.", "The remaining notes are on the crystal's structure and ground state.", "r²SCAN can choose the wrong magnetic order, or give one to a crystal that really has none."], "caution": "Some of these results are doubtful; see the notes after them.", "structure": {"cell": {"a": 4.085, "c": 13.083}, "sites": [["Sr", "2a", 0, 0, 0], ["Mn", "4d", 0, 0.5, 0.25], ["As", "4e", 0, 0, 0.3651]], "relaxed_in": "r²SCAN", "starting_structure": "a calculated one from the Open Quantum Materials Database", "slab": {"atoms": 30, "thickness_A": 19.6, "surface_cell": {"a": 5.78, "b": 5.78, "gamma": 90.0}}}, "values": {"surface_energy_J_per_m2": 0.62, "ionisation_energy_eV": 1.73, "electron_affinity_eV": 1.2, "ionisation_energy_hse06_eV": 2.05, "electron_affinity_hse06_eV": 1.01, "gap_at_face_eV": 0.52, "tensile_surface_stress_averaged_over_directions_N_per_m": -0.3, "outer_atoms_move_out_from_slab_middle_A": {"Sr": -0.62}, "moment_within_spheres_of_topmost_atoms_μB": {"Mn": 3.88}, "their_moment_within_spheres_in_the_crystal_μB": {"Mn": 3.88}}, "ground_state": {"method": "r²SCAN", "program": "dft", "energy_above_hull_meV_per_atom": 0, "magnetic_order": "antiferromagnetic"}, "notes_on_the_results": {"notes": ["The ionisation energy lies outside the usual range, so it may be wrong.", "The remaining notes are on the crystal's structure and ground state.", "Without a U, the gap in r²SCAN of a compound with moments on an open d shell can be several times too narrow."]}, "run_times": {"this_property": ["The learned potential PET-OMat, first guess at the structure, which DFT may not use (5 atoms): 8 s on 4 vCPUs (Intel Xeon).", "The learned potential PET-OMat, screening and relaxations of candidate slabs, 3 runs (at most 96 atoms): from 26 s (1 face) to 93 s (12 faces) on 16 vCPUs, summing to 2.5 min.", "r²SCAN relaxation in a fixed cell, 7 runs (spin-polarised, cell with vacuum): from 26 s (20 atoms, 16 k-points, 5 steps) to 5.2 min (40 atoms, 12 k-points, 15 steps) on 16 vCPUs (AMD EPYC), summing to 10 min.", "r²SCAN single point, 6 runs (spin-polarised): from 22 s (5 atoms, 336 k-points) to 58 s (20 atoms, 25 k-points, cell with vacuum) on 4 vCPUs, summing to 3.9 min.", "r²SCAN single point, 8 runs (spin-polarised): from 17 s (20 atoms, 16 k-points, cell with vacuum) to 63 s (30 atoms, 28 k-points, cell with vacuum) on 16 vCPUs (AMD EPYC), summing to 5.6 min.", "r²SCAN single point with band energies, 3 runs (30 atoms, spin-polarised, cell with vacuum): from 85 s (25 k-points, bands at 28 k-points) to 2.0 min (28 k-points, bands at 32 k-points) on 16 vCPUs (AMD EPYC), summing to 5.3 min.", "r²SCAN single point with band energies, 2 runs (5 atoms, bands at 1 k-point, spin-polarised): 8 s (75 k-points) and 10 s (147 k-points) on 4 vCPUs (AMD EPYC).", "HSE06 single point with band energies (5 atoms, 75 k-points, bands at 6 k-points, spin-polarised): 24 s on 16 vCPUs (AMD EPYC).", "HSE06 single point, 3 runs (20 atoms, spin-polarised, cell with vacuum): from 97 s (8 k-points) to 2.8 min (16 k-points) on 16 vCPUs (AMD EPYC), summing to 6.2 min.", "Together these used 8.4 vCPU-hours.", "These runs were for 4 cuts of its faces together."]}}